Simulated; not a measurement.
{"formula": "V3(PO4)2", "space_group": "P2_1/c", "property": "altermagnetism and spin splitting", "method": {"name": "r²SCAN+U (U = 1 eV on V)", "program": "dft", "known_error": "Its classing of a given order agreed with a second analysis for all 137 antiferromagnets in our tests, so it is as sure as the calculated order and structure."}, "notes": ["In the calculated order, spins are opposed in all of the V1–V2 pairs at 3.12 Å and in all of the V2–V2 pairs at 3.13 Å. An element's sites are numbered as they come in the structure. The real crystal's pattern can be another.", "The remaining notes are on the crystal's structure and ground state.", "In our tests on oxides, the gap in r²SCAN with a U missed measured ones by 0.5 eV on average, and was about as often too wide as too narrow.", "r²SCAN+U can choose the wrong magnetic order, or give one to a crystal that really has none."], "values": {"is_altermagnet": false, "largest_spin_moment_within_a_sphere_μB": 2.3, "best_other_order_less_best_altermagnet_meV_per_magnetic_atom": -7.9}, "structure": {"cell": {"a": 5.327, "b": 8.265, "c": 9.184, "beta": 124.16}, "sites": [["V", "2a", 0, 0, 0], ["V", "4e", 0.0019, 0.1433, 0.6118], ["P", "4e", 0.348, 0.6994, 0.3092], ["O", "4e", 0.2018, 0.5831, 0.1515], ["O", "4e", 0.2069, 0.629, 0.7484], ["O", "4e", 0.2652, 0.6469, 0.4389], ["O", "4e", 0.3085, 0.2036, 0.1012]], "relaxed_in": "r²SCAN+U (U = 1 eV on V)", "starting_structure": "a calculated one from the Materials Project"}, "ground_state": {"method": "r²SCAN+U", "program": "dft", "energy_above_hull_meV_per_atom": 81, "magnetic_order": "antiferromagnetic"}, "notes_on_the_results": {"notes": ["It isn't an altermagnet, since a translation takes one spin's atoms to the other's, which makes the two spins' bands the same at every k-point. Of the orders that were searched, the best altermagnet lies 7.9 meV per V higher. That compares the best order of each sort on the structure and k-points of the search's rougher runs, and so leaves out what each gains by relaxing.", "The remaining notes are on the crystal's structure and ground state.", "Another structure of this formula, one from the Materials Project in space group P2_1/c too but with its atoms arranged differently, lies 57 meV per atom below the crystal."]}}